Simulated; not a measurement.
{"formula": "Ni2P5O16", "space_group": "P2/c", "property": "electric field gradients and quadrupole couplings", "method": {"name": "r²SCAN+U (U = 2.4 eV on Ni)", "program": "our DFT code", "known_error": "In our tests on 74 crystals, none a known magnet or with a U, 83 quadrupole couplings lay typically 10% from the measured ones, but small ones can be far off, and in four salts with nearly degenerate d orbitals Fe's Mössbauer splittings were mostly 1.6 to 3 times too large."}, "notes": ["The gradients are for atoms at rest. Vzz is the tensor's principal value of largest size. A coupling is the size of eQVzz/h, for the isotope's tabulated quadrupole moment Q (Stone, IAEA, INDC(NDS)-0833, 2021). A site's number counts its element's sites in the structure's order.", "The gradient at Ni is less sure than the known error says. In our repeats of gradients over 0.3 × 10²¹ V/m² that passed our other checks, our DFT code's and VASP's sizes differed by over a quarter at 17 of 48 sites of Ni and 12 of 44 of Ir, against 4% of all others.", "The gradients are those of the magnetic state, whose order, uneven filling of the orbitals or slight distortion can give a site a gradient or an asymmetry that the structure's symmetry forbids. Where it makes a site's atoms differ, the largest is given. An NQR line leaves out the hyperfine field of that order, which would split it.", "The remaining notes are on the crystal's structure and ground state.", "r²SCAN+U can choose the wrong magnetic order, or give one to a crystal that really has none."], "caution": "Some of these results are doubtful; see the notes after them.", "structure": {"cell": {"a": 4.852, "b": 6.63, "c": 18.31, "beta": 90.49}, "sites": [["Ni", "4g", 0.2456, 0.1687, 0.4063], ["P", "2e", 0, 0.2424, 0.25], ["P", "4g", 0.2379, 0.1307, 0.5764], ["P", "4g", 0.2717, 0.4431, 0.1278], ["O", "4g", 0.065, 0.0699, 0.9303], ["O", "4g", 0.0819, 0.3367, 0.0762], ["O", "4g", 0.1511, 0.1186, 0.3055], ["O", "4g", 0.2056, 0.3929, 0.2111], ["O", "4g", 0.2251, 0.3234, 0.6304], ["O", "4g", 0.3597, 0.2057, 0.5054], ["O", "4g", 0.4154, 0.019, 0.1172], ["O", "4g", 0.422, 0.4132, 0.383]], "relaxed_in": "r²SCAN+U (U = 2.4 eV on Ni)", "starting_structure": "a calculated one from the Alexandria database"}, "values": {"sites": {"Ni": {"Vzz_1e21_V_per_m2": 5.01, "asymmetry": 0.64, "isotope": "61Ni", "quadrupole_coupling_size_MHz": 19.6, "highest_NQR_line_MHz": 10.5}, "P1": {"Vzz_1e21_V_per_m2": -6.72, "asymmetry": 0.38}, "P2": {"Vzz_1e21_V_per_m2": 5.81, "asymmetry": 0.24}, "P3": {"Vzz_1e21_V_per_m2": -5.87, "asymmetry": 0.59}, "O1": {"Vzz_1e21_V_per_m2": 11.5, "asymmetry": 0.82, "Vzz_axis": "at 32° to its shortest bond (to P)", "isotope": "17O", "quadrupole_coupling_size_MHz": 7.1, "highest_NQR_line_MHz": 1.94}, "O2": {"Vzz_1e21_V_per_m2": 10.2, "asymmetry": 0.63, "Vzz_axis": "at 20° to its shortest bond (to P)", "isotope": "17O", "quadrupole_coupling_size_MHz": 6.28, "highest_NQR_line_MHz": 1.77}, "O3": {"Vzz_1e21_V_per_m2": 10.5, "asymmetry": 0.55, "Vzz_axis": "at 24° to its shortest bond (to P)", "isotope": "17O", "quadrupole_coupling_size_MHz": 6.52, "highest_NQR_line_MHz": 1.86}, "O4": {"Vzz_1e21_V_per_m2": 13.7, "asymmetry": 0.34, "Vzz_axis": "at 24° to its shortest bond (to P)", "isotope": "17O", "quadrupole_coupling_size_MHz": 8.5, "highest_NQR_line_MHz": 2.49}, "O5": {"Vzz_1e21_V_per_m2": 13.8, "asymmetry": 0.26, "Vzz_axis": "at 19° to its shortest bond (to P)", "isotope": "17O", "quadrupole_coupling_size_MHz": 8.55, "highest_NQR_line_MHz": 2.53}, "O6": {"Vzz_1e21_V_per_m2": 10.7, "asymmetry": 0.78, "Vzz_axis": "at 29° to its shortest bond (to P)", "isotope": "17O", "quadrupole_coupling_size_MHz": 6.6, "highest_NQR_line_MHz": 1.81}, "O7": {"Vzz_1e21_V_per_m2": 9.34, "asymmetry": 0.98, "isotope": "17O", "quadrupole_coupling_size_MHz": 5.78, "highest_NQR_line_MHz": 1.53}, "O8": {"Vzz_1e21_V_per_m2": 10.4, "asymmetry": 0.79, "Vzz_axis": "at 28° to its shortest bond (to P)", "isotope": "17O", "quadrupole_coupling_size_MHz": 6.43, "highest_NQR_line_MHz": 1.76}}}, "ground_state": {"method": "r²SCAN+U", "program": "our DFT code", "energy_above_hull_meV_per_atom": 112, "magnetic_order": "ferromagnetic", "kind_of_order_is_decided_in_this_method": false}, "notes_on_the_results": {"notes": ["By Löwdin's projections, O1's p orbital along the axis of Vzz holds 1.50 electrons, and the two across it 1.75 each on average; O4's p orbital along the axis of Vzz holds 1.48 electrons, and the two across it 1.81 each on average; O5's p orbital along the axis of Vzz holds 1.48 electrons, and the two across it 1.80 each on average. These counts move charge from anions to cations, so they compare only between sites with like neighbours, and to about 0.03 electron. In our tests such counts followed large changes of a gradient, but not always those of about 10%.", "At Ni, P1, P2 and P3, a coarser mesh of k-points may change the gradient by up to a quarter, or by 0.04 × 10²¹ V/m² where it is small.", "Where the asymmetry is near 1, Vzz's sign and axis say little.", "The remaining notes are on the crystal's structure and ground state.", "The magnetic order is undecided, since the lowest states are too close to rank with confidence.", "The electrons with a U may settle in several states, and this is the lowest that a search found in this cell.", "The ground state's Fermi level lies about 1.0 eV below a gap of about 1.4 eV, with 6 holes between them for every 46 atoms.", "The crystal comes out as a metal with its U, which suits insulators: a U favours moments, and an order of charges or orbitals that would open a gap can be missed."]}, "run_times": {"this_property": ["Our DFT code, r²SCAN+U single point with electric field gradients, 2 runs (46 atoms, spin-polarised): 2.3 min (100 k-points) and 3.7 min (168 k-points) on 16 vCPUs (AMD EPYC).", "Our DFT code, r²SCAN+U single point (46 atoms, 192 k-points, spin-polarised): 3.8 min on 16 vCPUs (AMD EPYC).", "Together these used 2.6 vCPU-hours."]}}